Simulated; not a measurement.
{"formula": "Zr3IrN", "space_group": "Cmcm", "property": "Bader charges", "method": {"name": "r²SCAN, with Bader's analysis of the density", "program": "our DFT code", "known_error": "In our tests on over 100 crystals, our DFT code's and VASP's mean charges of an element differed by 0.01 e in the median, and by about 0.3 e at most, in perchlorates, where our DFT code's match a calculation with all the electrons."}, "notes": ["Sites are numbered by element in the order of the structure's list, and are given only where an element's atoms differ by 0.05 e or more.", "A Bader charge is not an oxidation state: in a salt it's usually smaller, and in an alloy it also counts how the atoms share the space.", "Our own script averages the atoms' charges, and gives any maximum of the density on a bond between two like atoms of a non-metal or metalloid to those atoms.", "Electrons between the atoms, as in an electride, count as an atom's unless the density has a maximum there.", "The values leave out spin–orbit coupling."], "structure": {"cell": {"a": 3.302, "b": 11.561, "c": 8.875}, "sites": [["Zr", "4c", 0, 0.0568, 0.25], ["Zr", "8f", 0, 0.3699, 0.0582], ["Ir", "4c", 0, 0.7464, 0.25], ["N", "4a", 0, 0, 0]], "relaxed_in": "r²SCAN", "starting_structure": "a calculated one from the Alexandria database"}, "values": {"mean_charges_e": {"Zr": 1.51, "Ir": -2.59, "N": -1.94}, "charges_of_unlike_sites_e": {"Zr1": 1.32, "Zr2": 1.6}, "mean_basin_volumes_Å3": {"Zr": 14.5, "Ir": 28.6, "N": 12.7}}, "ground_state": {"method": "r²SCAN", "program": "our DFT code", "energy_above_hull_meV_per_atom": 0, "magnetic_order": "none"}, "run_times": {"this_property": ["Our DFT code, r²SCAN single point with Bader charges (10 atoms, 600 k-points): 38 s on 4 vCPUs (AMD EPYC)."]}}